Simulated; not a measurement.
{"formula": "Bi2AlS4Cl", "space_group": "C2/m", "property": "electric field gradients and quadrupole couplings", "method": {"name": "r²SCAN+rVV10", "program": "dft", "known_error": "In our tests on 74 crystals, 83 quadrupole couplings of various elements lay typically 10% from the measured ones, and within 25% four times in five, though small ones can be far off."}, "notes": ["The gradients are for atoms at rest. Vzz is the tensor's principal value of largest size. A coupling is the size of eQVzz/h, for the isotope's tabulated quadrupole moment Q (Stone, IAEA, INDC(NDS)-0833, 2021, and for Bi arXiv:2503.19488). A site's number counts its element's sites in the structure's order. The gradients are calculated with harder PAW data than usual, which can change the gradients at elements other than Bi by about a tenth.", "Spin–orbit coupling is left out, which can move the gradients at and beside Bi. In our tests it moved some heavy elements' by next to nothing, and Bi's in Bi₂Se₃ by over half.", "The remaining notes are on the crystal's structure and ground state.", "Without spin–orbit coupling, the gap in r²SCAN+rVV10 of a compound of Pb, Bi or Po can be far wider than the real one, as it is in PbTe and Bi₂Te₃.", "With spin–orbit coupling a gap in r²SCAN+rVV10 is usually too narrow, so it needn't be nearer the real one than the gap without."], "caution": "Some of these results are doubtful; see the notes after them.", "values": {"sites": {"Bi": {"Vzz_1e21_V_per_m2": -20.8, "asymmetry": 0.76, "Vzz_axis": "at 52° to its shortest bond (to S)", "isotope": "209Bi", "quadrupole_coupling_size_MHz": 212, "highest_NQR_line_MHz": 33.6}, "Al": {"Vzz_1e21_V_per_m2": -1.75, "asymmetry": 0.42, "isotope": "27Al", "quadrupole_coupling_size_MHz": 6.2, "highest_NQR_line_MHz": 1.8}, "S1": {"Vzz_1e21_V_per_m2": -5.93, "asymmetry": 0.04, "isotope": "33S", "quadrupole_coupling_size_MHz": 9.95, "highest_NQR_line_MHz": 4.97}, "S2": {"Vzz_1e21_V_per_m2": -2.84, "asymmetry": 0.82, "isotope": "33S", "quadrupole_coupling_size_MHz": 4.77, "highest_NQR_line_MHz": 2.63}, "Cl": {"Vzz_1e21_V_per_m2": -8.04, "asymmetry": 0.64, "isotope": "35Cl", "quadrupole_coupling_size_MHz": 15.9, "highest_NQR_line_MHz": 8.47}}}, "structure": {"cell": {"a": 12.04, "b": 3.769, "c": 8.849, "beta": 117.28}, "sites": [["Bi", "4i", 0.2042, 0, 0.7397], ["Al", "2a", 0, 0, 0], ["S", "4i", 0.153, 0, 0.2928], ["S", "4i", 0.3883, 0, 0.0568], ["Cl", "2d", 0, 0.5, 0.5]], "relaxed_in": "r²SCAN+rVV10", "starting_structure": "a calculated one, made by putting other elements into a structure from the Materials Project or the Crystallography Open Database and relaxing it with the learned potential PET-OMat"}, "ground_state": {"method": "r²SCAN+rVV10", "program": "dft", "energy_above_hull_meV_per_atom": 11, "magnetic_order": "none"}, "notes_on_the_results": {"notes": ["By Löwdin's projections, Bi's p orbital along the axis of Vzz holds 0.75 electrons, and the two across it 0.69 each on average. These counts move charge from anions to cations, so they compare only between sites with like neighbours, and to about 0.03 electron. In our tests an imbalance of under 0.2 electron followed the gradient poorly.", "Where the asymmetry is near 1, Vzz's sign and axis say little."]}, "run_times": {"this_property": ["r²SCAN+rVV10 single point with electric field gradients (8 atoms, 240 k-points, 800 eV cutoff): 21 s on 4 vCPUs (AMD EPYC).", "r²SCAN+rVV10 single point (8 atoms, 240 k-points): 36 s on 4 vCPUs (Intel Xeon).", "Together these used 3.8 vCPU-minutes."]}}